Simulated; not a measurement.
{"formula": "Sr5LaIn6", "space_group": "Cmmm", "property": "optical response and colour of a metal", "method": {"name": "r²SCAN", "program": "dft", "known_error": "In our tests on 21 metals, its reflectance near 633 nm missed the measured one by 4 percentage points in the median, but by 19 to 28 in copper, TiN and AuAl₂, and in an earlier test by 38 in VN."}, "notes": ["The spectrum is that of independent particles, without local fields or spin–orbit coupling. The free electrons' damping isn't calculated, but taken as 0.1 eV. The transitions between bands are smeared by 0.1 eV, and their lifetimes, which would smooth peaks and dips, are left out.", "A reflectance is a flat surface's at normal incidence, and the colour is that of its mirror reflection in daylight. They and ε are means over polarisations. The film is free-standing and has that mean ε, and the sunlight is AM1.5G. The sphere is far smaller than the wavelength, and a value for a range is a mean over photon energy.", "r²SCAN misplaces the f levels of La, so the transitions from or to them are unreliable.", "The lowest plasmon is taken as the first energy at which ε₁ rises through zero with an ε₂ under 2, or under 5 if that zero is sharp. The strongest peak of energy loss can lie far higher. Over 8 eV ε₁ often grazes zero, so the plasmon can be many eV wide, and another zero could have counted. Its energy hasn't been tested against measurement."], "structure": {"cell": {"a": 5.734, "b": 17.199, "c": 8.021}, "sites": [["Sr", "2a", 0, 0, 0], ["Sr", "4i", 0, 0.3322, 0], ["Sr", "4j", 0, 0.3301, 0.5], ["La", "2d", 0, 0, 0.5], ["In", "4l", 0, 0.5, 0.2572], ["In", "8n", 0, 0.1627, 0.2543]], "relaxed_in": "r²SCAN", "starting_structure": "a calculated one from the Alexandria database"}, "values": {"unscreened_plasma_energy_of_free_electrons_eV": 4.21, "least_unscreened_plasma_energy_over_polarisations_eV": 4.05, "polarisation_of_plasmon_and_onset": "none, as they are those of the mean ε", "lowest_plasmon_eV": 10.11, "interband_onset_eV": null, "reflectance_percent": {"450 nm": 61, "550 nm": 63, "633 nm": 62, "650 nm": 61}, "permittivity_at_633_nm": {"ε1": -7.9, "ε2": 18}, "interband_ε2": {"0.5 eV": 53, "0.75 eV": 25, "1 eV": 18, "1.25 eV": 18, "1.5 eV": 21, "2 eV": 17, "3 eV": 6.1, "5 eV": 4.0}, "plasmonic_quality_−ε1/ε2_at_633_nm": 0.45, "colour_CIELAB": {"L*": 83, "a*": -1, "b*": 1, "C*": 2}, "sunlight_absorbed_by_an_opaque_piece_percent": 36, "daylight_through_a_10_nm_film_percent": 29, "width_of_hyperbolic_range_eV": 0.0, "absorption_of_a_small_sphere_in_water_um2_per_um3": {"400 to 700 nm": 24, "700 to 1350 nm": 6.8}, "mean_interband_ε2_from_800_to_2500_nm": 24}, "ground_state": {"method": "r²SCAN", "program": "dft", "energy_above_hull_meV_per_atom": 26, "magnetic_order": "none"}, "notes_on_the_results": {"notes": ["The free electrons' plasma energy is 4.21 eV (4.0 along a, 4.5 along b and 4.1 along c). With the transitions between bands, the lowest plasmon lies at 10.11 eV, where the mean ε₁ rises through zero and ε₂, with the free electrons' part, is 0.37.", "Up to 8 eV, the mean ε₂ of the transitions between bands has a local peak of 2.2 at 7.1 eV. It is already over 1 at 0.3 eV, the lowest energy that is looked at, so no onset is given. A clear window, in which it stays under 1 just above the plasmon, is looked for only where the plasmon lies under 5 eV.", "The absorption of a small sphere of it in water has no strong, clear peak between 0.5 and 5 eV, but rises to 95 μm² per μm³ by 5 eV. The sphere's plasmon needs ε₁ near −3.5 and a small ε₂."]}, "run_times": {"this_property": ["r²SCAN single point with independent-particle optics (12 atoms, 160 k-points, 80-point k-mesh for the optics, 215 bands, k·p interpolation between the k-points): 2.6 min on 4 vCPUs (AMD EPYC)."]}}